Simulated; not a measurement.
{"formula": "Pd2GeO6", "space_group": "Pnnm", "property": "elastic stiffness", "method": {"name": "r²SCAN, from the stresses under strains of about 1% with the atoms relaxed, at 0 K", "program": "dft", "known_error": "In our tests of r²SCAN on semiconductors and insulators without moments, the bulk modulus was typically 6% from the measured one (167 crystals), and the shear modulus 4%, mostly too high (57)."}, "notes": ["The constants are the independent ones, in Voigt's notation, with x along a and y in the plane of a and b.", "The first three moduli are a polycrystal's, as Hill's means of Reuss's and Voigt's bounds, and they give the sound speeds and the Debye temperature. The hydrostatic bulk modulus is a single crystal's, in the limit of zero pressure. The minimum conductivity is Cahill's estimate of what vibrations alone would carry in the same solid fully disordered, at high temperature, and isn't the crystal's.", "An elastically stable crystal can still have unstable vibrations."], "caution": "The crystal's structure or ground state is in some doubt; see the notes after the results.", "structure": {"cell": {"a": 4.321, "b": 5.057, "c": 8.546}, "sites": [["Pd", "4e", 0, 0, 0.1779], ["Ge", "2c", 0, 0.5, 0], ["O", "4g", 0.2214, 0.1767, 0], ["O", "8h", 0.2482, 0.6688, 0.1539]], "relaxed_in": "r²SCAN", "starting_structure": "a calculated one from the Open Quantum Materials Database"}, "values": {"bulk_modulus_GPa": 182, "shear_modulus_GPa": 96.9, "young_modulus_GPa": 247, "poisson_ratio": 0.27, "elastically_stable": true, "elastic_constants_GPa": {"C11": 183, "C12": 113, "C13": 139, "C22": 416, "C23": 146, "C33": 376, "C44": 131, "C55": 84.4, "C66": 106}, "density_g_per_cm3": 6.78, "hydrostatic_bulk_modulus_GPa": 167, "bulk_modulus_bounds_GPa": [167, 197], "shear_modulus_bounds_GPa": [91.0, 103], "universal_anisotropy_index": 0.83, "bulk_over_shear_modulus": 1.87, "young_moduli_along_x_y_z_GPa": [123, 333, 261], "linear_compressibilities_along_x_y_z_per_TPa": [4.33, 0.99, 0.67], "longitudinal_sound_speed_km_per_s": 6.77, "transverse_sound_speed_km_per_s": 3.78, "mean_sound_speed_km_per_s": 4.21, "debye_temperature_K": 574, "minimum_lattice_thermal_conductivity_W_per_m_K": 1.7}, "ground_state": {"method": "r²SCAN", "program": "dft", "energy_above_hull_meV_per_atom": 47, "magnetic_order": "none"}, "notes_on_the_results": {"notes": ["The remaining notes are on the crystal's structure and ground state.", "In our tests on compounds of Rh, Ir, Pd, Pt or Au with oxygen or a halogen, so narrow a gap in r²SCAN was typically 45 to 65% narrower than HSE06's, which may itself be too wide."]}, "run_times": {"this_property": ["r²SCAN relaxation in a fixed cell for the elastic constants, 7 runs (18 atoms, 280 k-points): from 12 s (1 step) to 54 s (5 steps) on 16 vCPUs, summing to 3.4 min."]}}